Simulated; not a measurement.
{"formula": "YNiGe3", "space_group": "Cmmm", "property": "barrier to an atom's migration", "of": {"atom": "Ge", "mechanism": "vacancy", "path": "the easiest"}, "method": {"name": "r²SCAN in a supercell, on paths from nudged elastic bands in the learned potential PET-MAD", "program": "The DFT code, with UPET 0.3.1 and ASE 3.30 for the paths", "known_error": "For vacancies in eight pure metals in our tests, plain r²SCAN missed measured barriers by 0.12 eV on average."}, "notes": ["The barrier is the least energy, above the lowest form of one isolated vacancy, at which the hops that were found join into an endless path. The energy to make the vacancy, its binding to other defects, and zero-point motion are left out.", "The supercell has 90 atoms and repeats every 12.2 Å, with the crystal's lattice held. The vacancy is neutral, since the crystal is a metal.", "The potential's own figures and the size corrections come from structures that the learned potential PET-MAD relaxed and DFT didn't. The potential was trained on r²SCAN.", "Only hops between Ge's own sites were tried, though in an alloy a path through another element's may be lower.", "Each energy has its own size correction, for the strain between the defect and its periodic copies, which the potential finds in a cell of 270 atoms.", "An element's sites are numbered in the order in which the structure lists them.", "The search follows a limited number of forms and hops, and can miss a lower path.", "Fixed settings of the search for hops, unless a run says otherwise: BFGS relaxes the defect's forms to 0.015 eV/Å or for 150 steps, whichever comes first. Each hop is first relaxed halfway along, in up to 5 of the roomiest ways past the atoms in between. Only hops that may bear on a barrier, and a few more, get a band, by one of those ways. Another way gets one only if its middle lies below that band's top, so a lower way can be missed. A band starts with 5 to 9 images between its ends, and has springs of 1 eV/Å² and the improved tangent. FIRE moves it to 0.3 eV/Å or for 25 steps, and then, with its top image climbing and looser limits for the others, to 0.04 eV/Å or for 80 steps. A band that passes a resting place is split there. A top image that hasn't settled is then moved on its own, by BFGS. A hop is given up if its ends relax to other places, if over 0.12 eV/Å is left on its top image, or if an atom jumps over 2.2 Å between images. In a larger cell BFGS relaxes each form and saddle to 0.01 eV/Å or for 110 steps, with a saddle kept from moving along its unstable mode, or along its band if none is found. It counts as lost there if its fastest atom's distance to one of its 4 nearest neighbours changes by over 0.3 Å. Any band still running 120 minutes into the search is stopped, and so is any relaxation at 180 minutes.", "Fixed settings of the denser bands in PET-MAD: up to 12 hops that still have no saddle, and may decide the easiest path or the barrier that was asked for, get such bands from two starts, and keep the lower. Those have 7 to 35 images between their ends, whatever number the run has set, and springs of 5 eV/Å². FIRE moves them whole for up to 250 steps, and only then do their top images climb, by BFGS. They are given up 220 minutes into the search, and in this potential the search's other two limits on time are 180 minutes longer than usual.", "Fixed settings of DFT's correction of a hop: it takes up to 10 quasi-Newton steps, which start from the potential's force constants and move no atom over 0.2 Å. They end once the next is predicted to change the energy by under 0.02 eV, or 0.06 after the last that is allowed, and that change is added. A saddle whose first forces reach 0.15 eV/Å (rms) is also tested by a step off it, if any step is left."], "values": {"barrier_eV": 0.65, "path_crosses_the_crystal": "along a", "hops_calculated_in_DFT": [{"between": "Ge3 and Ge3", "length_Å": 2.5, "direction": "in the ab plane", "saddle_above_the_lowest_form_eV": 0.65}], "neighbours_of_the_moving_atom": {"at_the_limiting_saddle": "4 Y at 2.93 Å, 2 Ge at 2.97 Å and 2 Ni at 3.10 Å", "nearest_other_atom_there": "Y at 4.04 Å", "nearest_Y_there_had_they_not_moved": "2.88 Å", "nearest_Y_when_it_is_on_its_lattice_site": "6 at 3.06 to 3.21 Å"}, "size_correction_in_the_barrier_eV": -0.03, "by_the_learned_potential_alone": {"barrier_eV": 0.57, "energies_along_the_limiting_hop_without_size_correction_eV": [0.0, 0.15, 0.45, 0.6, 0.45, 0.15, 0.0], "limiting_hop_bows_by_Å": 0.0}}, "structure": {"cell": {"a": 4.073, "b": 21.48, "c": 4.082}, "sites": [["Y", "4i", 0, 0.1685, 0], ["Ni", "4j", 0, 0.39, 0.5], ["Ge", "4i", 0, 0.4428, 0], ["Ge", "4j", 0, 0.0574, 0.5], ["Ge", "4j", 0, 0.2837, 0.5]], "relaxed_in": "r²SCAN", "starting_structure": "a calculated one from the Materials Project"}, "ground_state": {"method": "r²SCAN", "program": "dft", "energy_above_hull_meV_per_atom": 0, "magnetic_order": "none"}, "notes_on_the_results": {"notes": ["As the potential relaxes it, without DFT, the vacancy is lowest at Ge3. It is 0.40 eV higher at Ge2 and 0.41 eV higher at Ge1.", "On the potential's vacancy and saddle, r²SCAN found forces of 0.06 eV/Å (rms). Relaxing them in r²SCAN moved atoms by up to 0.07 Å. That took 1 step for the vacancy and 1 step for the saddle.", "Of 21 candidate hops, the potential has a finished band for 10. The search dropped 2 of the 21 beforehand, for lying over about 5 eV halfway or for sliding to another resting place. With no correction for the cell's size, it has the limiting hop's top at 0.60 eV. The lowest hops that this calculation left to the potential are one from Ge2 to Ge1, of 2.88 Å along ⟨101⟩, with its top at 0.77 eV; one from Ge1 to Ge1, of 2.46 Å along b, at 0.99 eV; one from Ge2 to Ge2, of 2.47 Å along b, at 1.00 eV. Those with no finished band include one from Ge1 to Ge1, of 4.76 Å in the ab plane, whose roughly relaxed middle lies at 3.09 eV.", "No barrier is given for all three directions, since the lowest path that was found between Ge's own sites needs a hop of 3.98 Å, while Ni's lie 2.28 Å from them, so that a cycle of jumps through those, which isn't tried, may be lower.", "In the supercell the potential has 0.60 eV for the saddle that limits its own easiest path, and on the same structures, with no atom moved, a second potential, PET-OMat, has 0.45 eV."]}, "run_times": {"this_property": ["The learned potential PET-MAD, relaxations and nudged elastic bands for a vacancy's hops, then single points of the smaller cell in PET-OMat (89 atoms, at least 10 paths, minima and saddles relaxed again with 269 atoms): 11 min on 16 vCPUs (AMD EPYC).", "The learned potential PET-MAD, finite-difference Hessian to precondition DFT's steps, 2 runs (89 atoms): 93 to 95 s each on 4 vCPUs (AMD EPYC).", "r²SCAN single point, 4 runs (89 atoms, 36 k-points): 86 s to 2.1 min each on 16 vCPUs, summing to 7.0 min.", "Together these used 4.9 vCPU-hours."]}}